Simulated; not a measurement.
{"material": "amorphous HfSiO₄", "defect": "N in place of O", "method": "These results are calculated by density functional theory, in the hybrid HSE06 unless a key names another functional. The film is modelled by 6 periodic cells, with no surface, which were chosen from 8 for a low energy, a wide gap and few dangling bonds. First the learned potential PET-MAD-S 1.6 quenched them from the melt at about 70 K/ps, with springs to keep hot anions from pairing. r²SCAN then aged each by keeping whichever of over 100 local disturbances lowered it, and r²SCAN+rVV10 relaxed it to zero stress. Plain r²SCAN then relaxed its atoms once more. Each site is a random O atom of a cell. The film only relaxes about the defect, and isn't melted or annealed with it, so an impurity that was there during growth may be bonded otherwise. Our plane-wave PAW DFT code relaxed each charge at fixed volume and spin, first in r²SCAN (500 eV) from distorted starts and from the neighbouring charges' structures, and then in HSE06 (450 eV) from the best of those, at Γ. Spin–orbit coupling and zero-point motion are left out. Charged cells have Kumagai and Oba's correction, and vertical levels that of Gake et al., both in our own code, with the film's dielectric constants from perturbation theory in r²SCAN, at Γ in one to three of its cells.", "known_error": "In our tests, mostly on vacancies, H and main-group guests in oxides and nitrides, a site's thermodynamic level in HSE06 moved by 0.05 eV in VASP at the same structures (root mean square), by 0.2 in a cell four times as large, and by 0.2 with 60% more starts, which moved a mean of six sites by 0.1. Most hardly moved, and a few by 1 eV or more. Those starts moved HSE06's vertical levels by 0.4 eV, and formation energies in both HSE06 and r²SCAN by 0.2, apart from two sites in Si₃N₄. Where we compared them, HSE06's gaps of such cells lay from about 1.5 eV under measured ones (SiO₂ and AlN) to about 1 over (Nb₂O₅), so whether a level near an edge is in a real film's gap isn't settled.", "check_against_measurements": "In HSE06, eleven vertical levels in amorphous oxides were 0.9 eV from measured absorption, photoemission and detrapping energies (root mean square), which misses our bar of 0.6, though an absorption also has the attraction that these leave out. The error in a change was 1.2 eV, against 2.1 for predicting none. HSE06's thermodynamic levels in two silicate glasses failed against redox potentials in melts: under 80% of pairs were in order, and changes were worse than predicting none. A melt compensates each charge and these cells don't, and the errors follow the defect's charge, by about 1 eV for each unit.", "definitions": "A level is the Fermi level at which two relaxed charges are equal in energy, whatever barrier lies between them. A vertical level keeps the atoms of its first charge, and has no attraction between electron and hole. Each method's edges are its own highest filled and lowest empty levels of the same cell with nothing added. They can be tail states, and they and the film's own traps can lie on the miscoordinated atoms that a fast quench leaves. U is the level at which a charge gains an electron less that at which it loses one. It is given only at sites where every carrier is on or beside the defect, so its mean needn't be the difference of the mean levels. A carrier counts as spread if under about half of it lies in a sphere of 15 atoms' volume. So small a cell can't hold a shallow, hydrogen-like state. A state with no unpaired electron is spin-restricted. Each method has its own state of each charge, which is the lowest that it found, except that one with a spread carrier has to be 0.7 eV lower to count, and one with a carrier trapped elsewhere 0.5 eV. Charges that weren't tried can be lower, as the film itself can trap further carriers. A bond is any contact within 0.45 Å of the covalent radii's sum that no third atom bridges at over 80°. Formation energies have the Fermi level at the method's own valence edge, and exchange atoms with N₂ molecules and O₂ molecules. They leave out what the glass itself gained, where undoing the defect shows a gain. An atom's spin or share is that in its Voronoi cell.", "charges_tried": ["+1", "0", "−1"], "site": "3 of 6", "place_angstrom": [9.82, 1.42, 10.4], "bonds_of_the_O_that_was_there_in_r2scan": "Si at 1.60, Si at 1.62 Å", "the_host_cells_atoms_by_number_of_bonds_in_r2scan": {"Hf": {"5": 3, "6": 9, "7": 6}, "O": {"2": 35, "3": 35, "4": 2}, "Si": {"4": 18}}, "structure_before_relaxing_made_from_the_r2scan_host": {"lattice_angstrom": [[11.518, -0.113, 0.34], [-0.113, 11.461, 0.199], [0.34, 0.199, 11.289]], "positions_angstrom": {"Hf1": [7.66, 9.2, 2.18], "Hf2": [6.88, 6.23, 3.73], "Hf3": [9.66, 10.24, 7.6], "Hf4": [7.88, 3.55, 4.8], "Hf5": [10.28, 5.76, 9.98], "Hf6": [1.87, 8.16, 2.47], "Hf7": [10.61, 1.58, 5.61], "Hf8": [9.3, 8.92, 10.45], "Hf9": [7.27, 6.75, 11.38], "Hf10": [7.3, 0.22, 5.04], "Hf11": [2.53, 3.62, 5.85], "Hf12": [1.2, 1.51, 1.29], "Hf13": [2.42, 6.29, 8.42], "Hf14": [11.29, 7.45, 7.28], "Hf15": [5.84, 5.38, 6.86], "Hf16": [1.48, 0.86, 7.5], "Hf17": [9.59, 0.59, 2.69], "Hf18": [4.98, 1.98, 6.75], "O19": [6.54, 9.59, 6.0], "O20": [5.34, 0.03, 6.17], "O21": [5.98, 5.49, 8.83], "O22": [7.21, 1.67, 10.68], "O23": [5.86, 9.75, 2.57], "O24": [10.62, 7.07, 11.47], "O25": [10.53, 7.1, 2.91], "O26": [0.44, 6.56, 8.76], "O27": [6.72, 6.99, 5.91], "O28": [11.37, 9.42, 6.47], "O29": [9.76, 3.47, 5.84], "O30": [6.53, 2.09, 5.36], "O31": [7.47, 4.14, 2.76], "O32": [2.27, 10.68, 8.38], "O33": [4.5, 3.94, 6.6], "O34": [4.78, 9.69, 8.24], "O35": [9.92, 5.5, 7.9], "O36": [4.1, 11.14, 3.84], "O37": [10.92, 6.75, 5.5], "O38": [9.6, 9.0, 1.24], "O39": [0.94, 3.48, 1.36], "O40": [8.79, 10.44, 9.35], "O41": [4.07, 6.64, 6.83], "O42": [8.59, 7.06, 9.86], "O43": [3.47, 5.2, 9.66], "O44": [3.64, 10.18, 10.57], "O45": [4.86, 0.98, 9.79], "O46": [3.94, 9.11, 5.83], "O47": [4.98, 6.28, 3.23], "O48": [0.95, 9.36, 3.75], "O49": [2.9, 8.11, 9.14], "O50": [2.88, 7.24, 4.4], "O51": [5.47, 6.03, 11.29], "O52": [6.28, 4.71, 4.91], "O53": [9.72, 2.86, 8.24], "O54": [4.51, 0.02, 1.01], "O55": [0.67, 8.42, 0.95], "O56": [7.76, 8.18, 4.07], "O57": [0.88, 2.35, 5.79], "O58": [3.36, 9.27, 2.07], "O59": [7.47, 6.99, 1.95], "O60": [11.11, 0.34, 1.5], "O61": [1.78, 7.71, 6.72], "O62": [3.01, 4.6, 4.2], "O63": [3.63, 1.87, 4.95], "O64": [3.06, 2.02, 7.4], "O65": [8.87, 5.54, 4.36], "O66": [5.37, 3.51, 10.48], "O67": [1.83, 4.95, 7.04], "O68": [8.08, 4.77, 0.2], "O69": [8.18, 10.69, 3.71], "O70": [2.5, 6.3, 2.16], "O71": [0.56, 1.94, 8.87], "O72": [8.67, 0.18, 6.36], "O73": [10.49, 8.63, 8.75], "O74": [10.81, 3.91, 10.33], "O75": [2.63, 1.03, 11.13], "O76": [8.84, 8.62, 6.59], "O77": [10.95, 2.26, 3.45], "O78": [10.83, 11.32, 4.65], "O79": [7.52, 8.84, 11.43], "O80": [8.19, 11.25, 1.25], "O81": [11.07, 0.33, 7.19], "O82": [8.67, 1.66, 4.22], "O83": [1.79, 11.28, 5.4], "O84": [9.98, 4.26, 1.9], "O85": [8.54, 2.22, 1.32], "O86": [6.26, 2.34, 8.23], "O87": [11.47, 4.84, 3.86], "O88": [7.74, 4.32, 6.9], "O89": [2.12, 1.01, 2.9], "Si90": [3.19, 7.68, 5.93], "Si91": [7.57, 8.34, 5.68], "Si92": [10.4, 6.05, 4.17], "Si93": [11.27, 3.71, 2.73], "Si94": [9.3, 4.13, 7.3], "Si95": [10.69, 7.78, 1.45], "Si96": [8.47, 3.89, 1.51], "Si97": [5.95, 2.17, 9.79], "Si98": [3.33, 9.64, 9.08], "Si99": [4.42, 10.41, 2.42], "Si100": [5.05, 9.92, 6.68], "Si101": [5.02, 5.05, 10.07], "Si102": [3.41, 5.94, 3.43], "Si103": [0.46, 10.37, 4.87], "Si104": [4.0, 0.22, 10.91], "Si105": [8.57, 1.3, 11.39], "Si106": [2.99, 0.63, 4.18], "Si107": [10.66, 2.5, 9.55], "N108": [9.82, 1.42, 10.4]}}, "gap_in_hse06_ev": 6.04, "gap_in_r2scan_ev": 4.88, "levels": [{"charges": "+1/0", "above_valence_edge_in_hse06_ev": 2.0, "below_conduction_edge_in_hse06_ev": 4.04, "above_valence_edge_in_r2scan_ev": 1.0}, {"charges": "0/−1", "above_valence_edge_in_hse06_ev": 2.37, "below_conduction_edge_in_hse06_ev": 3.67, "above_valence_edge_in_r2scan_ev": 1.68}], "vertical_levels": [{"from_charge": "0", "to_charge": "+1", "above_valence_edge_in_hse06_ev": -0.21, "below_conduction_edge_in_hse06_ev": 6.25, "notes_on_hse06": ["Here it lies within the valence band."]}, {"from_charge": "0", "to_charge": "−1", "above_valence_edge_in_hse06_ev": 3.98, "below_conduction_edge_in_hse06_ev": 2.06}, {"from_charge": "−1", "to_charge": "0", "above_valence_edge_in_hse06_ev": 0.87, "below_conduction_edge_in_hse06_ev": 5.16}], "u_by_charge_in_hse06_ev": {"0": 0.36}, "gained_by_the_glass_itself_in_hse06_ev": 0.24, "gained_by_the_glass_itself_in_r2scan_ev": 0.25, "states_in_hse06": [{"charge": "+1", "unpaired_electrons": 0, "carriers": "on or beside the defect", "lowest_of_the_charges_tried_at_fermi_levels": "below 2.00 eV", "formation_energy_in_hse06_ev": 3.31, "formation_energy_in_r2scan_ev": 4.23, "correction_included_in_hse06_ev": 0.2, "bonds_of_the_added_N": "O at 1.46, Si at 1.73, Si at 1.74 Å", "new_bonds_between_anions": ["O60–N108 at 1.46 Å"], "other_minima": [{"uncorrected_energy_over_this_in_hse06_ev": 0.21, "unpaired_electrons": 0}, {"uncorrected_energy_over_this_in_hse06_ev": 0.78, "unpaired_electrons": 2}], "unpaired_electrons_tried_in_either_method": [0, 2], "starts": {"HSE06": 3, "r²SCAN": 17}, "largest_force_ev_per_angstrom": 0.024, "relaxed_positions_of_atoms_that_moved_over_0.15_angstrom": {"Hf7": [10.61, 1.47, 5.48], "Hf8": [9.41, 8.78, 10.57], "Hf12": [1.05, 1.58, 1.18], "Hf17": [9.17, 0.9, 2.33], "Hf18": [4.95, 2.01, 6.53], "O20": [5.32, 0.03, 6.02], "O22": [7.48, 1.34, 10.17], "O25": [10.57, 6.94, 2.97], "O29": [9.73, 3.29, 6.06], "O30": [6.53, 2.09, 5.19], "O31": [7.51, 4.35, 2.83], "O35": [9.89, 5.34, 8.04], "O37": [11.01, 6.65, 5.59], "O38": [9.61, 8.94, 1.38], "O40": [8.95, 10.69, 9.67], "O43": [3.61, 5.09, 9.57], "O48": [0.97, 9.22, 3.86], "O51": [5.52, 5.86, 11.3], "O53": [9.62, 2.79, 8.58], "O60": [10.62, 0.96, 0.72], "O63": [3.55, 1.91, 4.79], "O65": [8.9, 5.52, 4.52], "O66": [5.7, 3.42, 10.31], "O69": [7.97, 10.9, 3.5], "O71": [0.68, 2.01, 8.74], "O74": [11.09, 3.93, 10.41], "O77": [10.92, 2.09, 3.09], "O80": [8.15, 11.07, 1.0], "O85": [8.22, 2.33, 1.48], "O86": [6.23, 2.15, 8.01], "O87": [11.38, 4.63, 3.93], "O89": [1.96, 0.96, 2.78], "Si94": [9.25, 3.96, 7.49], "Si97": [6.11, 2.02, 9.6], "Si101": [5.15, 4.94, 10.02], "Si105": [8.74, 0.44, 10.6], "Si106": [2.9, 0.65, 4.06], "Si107": [10.85, 2.52, 9.66], "N108": [10.22, 1.33, 10.76]}}, {"charge": "0", "unpaired_electrons": 1, "carriers": "on or beside the defect", "lowest_of_the_charges_tried_at_fermi_levels": "above 2.00 eV and below 2.37 eV", "formation_energy_in_hse06_ev": 5.31, "formation_energy_in_r2scan_ev": 5.23, "bonds_of_the_added_N": "Si at 1.71, Si at 1.72, Hf at 2.75 Å", "atoms_with_most_spin": [{"atom": "N108", "spin": 0.84}], "unpaired_electrons_tried_in_either_method": [1], "starts": {"HSE06": 2, "r²SCAN": 21}, "largest_force_ev_per_angstrom": 0.023, "relaxed_positions_of_atoms_that_moved_over_0.15_angstrom": {"Hf1": [7.5, 9.15, 2.08], "Hf7": [10.7, 1.52, 5.41], "Hf8": [9.32, 8.77, 10.49], "Hf12": [1.04, 1.48, 1.45], "Hf17": [8.99, 0.77, 2.06], "Hf18": [4.94, 2.01, 6.56], "O22": [7.16, 1.19, 10.15], "O23": [5.65, 9.54, 2.37], "O25": [10.31, 7.13, 2.93], "O28": [11.44, 9.43, 6.63], "O29": [9.76, 3.35, 5.95], "O31": [7.46, 4.31, 2.79], "O40": [8.85, 10.66, 9.58], "O45": [4.58, 1.12, 9.79], "O48": [1.01, 9.16, 3.97], "O53": [9.62, 2.91, 8.46], "O55": [0.59, 8.39, 1.08], "O58": [3.12, 9.48, 2.05], "O60": [10.85, 0.45, 1.75], "O66": [5.59, 3.43, 10.42], "O68": [8.21, 4.85, 0.24], "O69": [7.85, 10.83, 3.41], "O75": [2.43, 0.92, 11.28], "O77": [11.33, 2.4, 3.67], "O78": [10.98, 11.19, 4.8], "O79": [7.49, 8.73, 11.29], "O80": [7.89, 10.96, 0.86], "O82": [8.77, 1.67, 4.03], "O83": [1.94, 11.19, 5.45], "O84": [9.94, 4.03, 2.04], "O85": [8.09, 2.34, 1.28], "O86": [6.12, 2.28, 8.09], "O87": [11.52, 5.02, 3.77], "O89": [2.12, 0.86, 2.91], "Si97": [5.88, 2.04, 9.64], "Si103": [0.59, 10.29, 4.98], "Si104": [3.85, 0.26, 10.93], "Si105": [8.48, 0.38, 10.47], "N108": [9.83, 1.42, 10.69]}}, {"charge": "−1", "unpaired_electrons": 0, "lowest_of_the_charges_tried_at_fermi_levels": "above 2.37 eV", "formation_energy_in_hse06_ev": 7.68, "formation_energy_in_r2scan_ev": 6.91, "correction_included_in_hse06_ev": 0.17, "bonds_of_the_added_N": "Si at 1.65, Si at 1.67, Hf at 2.32 Å", "unpaired_electrons_tried_in_either_method": [0], "starts": {"HSE06": 2, "r²SCAN": 10}, "largest_force_ev_per_angstrom": 0.025, "relaxed_positions_of_atoms_that_moved_over_0.15_angstrom": {"Hf1": [7.47, 9.16, 2.03], "Hf7": [10.68, 1.49, 5.38], "Hf8": [9.29, 8.75, 10.45], "Hf10": [7.39, 0.29, 4.82], "Hf12": [1.05, 1.5, 1.44], "Hf16": [1.41, 0.98, 7.58], "Hf17": [8.95, 0.78, 1.73], "Hf18": [4.94, 2.01, 6.49], "O20": [5.34, 0.05, 6.0], "O22": [7.1, 1.08, 10.01], "O23": [5.62, 9.51, 2.33], "O25": [10.25, 7.19, 2.94], "O28": [11.47, 9.4, 6.63], "O29": [9.77, 3.32, 6.0], "O30": [6.6, 2.1, 5.21], "O31": [7.46, 4.39, 2.83], "O34": [4.73, 9.82, 8.16], "O35": [9.99, 5.38, 7.96], "O36": [4.23, 11.19, 3.75], "O40": [8.79, 10.59, 9.46], "O43": [3.56, 5.09, 9.58], "O45": [4.52, 1.13, 9.74], "O48": [1.0, 9.11, 3.96], "O51": [5.47, 5.83, 11.31], "O53": [9.55, 2.85, 8.53], "O55": [0.57, 8.38, 1.09], "O58": [3.09, 9.51, 2.03], "O60": [10.86, 0.53, 1.81], "O66": [5.6, 3.39, 10.39], "O68": [8.2, 4.83, 0.28], "O69": [7.85, 10.9, 3.26], "O72": [8.73, 0.09, 6.18], "O74": [10.86, 3.88, 10.48], "O75": [2.41, 0.91, 11.25], "O77": [11.43, 2.44, 3.73], "O78": [11.02, 11.17, 4.8], "O79": [7.46, 8.68, 11.25], "O80": [7.79, 10.87, 0.73], "O82": [8.82, 1.7, 4.05], "O83": [1.98, 11.15, 5.4], "O84": [9.87, 3.85, 2.08], "O85": [7.84, 2.36, 1.39], "O86": [6.09, 2.31, 8.04], "O87": [11.48, 5.07, 3.67], "O89": [2.15, 0.84, 2.86], "Si94": [9.29, 4.0, 7.43], "Si96": [8.33, 3.86, 1.58], "Si97": [5.86, 2.01, 9.59], "Si99": [4.34, 10.46, 2.3], "Si101": [5.1, 4.91, 10.04], "Si103": [0.62, 10.26, 4.98], "Si104": [3.83, 0.26, 10.9], "Si105": [8.49, 0.36, 10.36], "Si107": [10.56, 2.42, 9.8], "N108": [9.75, 1.33, 10.78]}}]}